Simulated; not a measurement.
{"formula": "Ca3Ni3Si2", "space_group": "Pnma", "property": "electron–phonon coupling and superconductivity", "method": {"name": "Harmonic phonons and their coupling to the electrons by linear response in PBEsol, without spin–orbit coupling, and then the isotropic Eliashberg equations, with an assumed μ* of 0.13, the conventional value (arXiv:cond-mat/9604124), which we take at the phonons' root mean square energy", "program": "dft", "known_error": "In our tests on 33 superconductors, which were without spin–orbit coupling, it missed the measured transition temperatures by a factor of about two on average, and 19 values of λ that are inferred from experiment by a factor of 1.4."}, "notes": ["The mesh of phonons stands for a supercell 12 Å wide. The electrons' smearing of 0.4 eV, with which the phonons were calculated, can hide a weak charge-density wave. For the sums over the Fermi surface, the phonons and their coupling were interpolated onto a much denser mesh.", "A transition temperature of zero means that none was found down to 0.1 K.", "It's in PBEsol since the DFT code's linear response in r²SCAN, as we've set it up, could have outlasted the time that we give a run."], "caution": "Some of these results are doubtful; see the notes after them.", "values": {"electron_phonon_coupling_lambda": 0.27, "lambda_by_the_element_that_moves": {"Ca": 0.11, "Ni": 0.11, "Si": 0.05}, "three_lowest_branches_share_of_lambda_percent": 5, "most_strongly_coupled_share_of_the_zone_that_gives_half_of_lambda_percent": 44, "superconducting_temperature_K": 0.0, "superconducting_temperature_at_other_mu_star_K": {"0.10": 0, "0.16": 0}, "superconducting_temperature_anisotropic_K": 0.0, "sommerfeld_coefficient_with_phonon_enhancement_mJ_per_K2_per_mol_of_formula_units": 15, "states_of_both_spins_at_fermi_level_per_eV_per_atom": 0.63, "plasma_energy_eV": 2.4, "root_mean_square_fermi_speed_1e6_m_per_s": 0.26, "coupling_weighted_logarithmic_mean_phonon_energy_meV": 19, "coupling_weighted_root_mean_square_phonon_energy_meV": 22, "lambda_times_mean_square_phonon_energy_meV2": 130, "phonon_energy_below_which_half_of_lambda_lies_meV": 19, "highest_phonon_energy_meV": 52}, "structure": {"cell": {"a": 9.207, "b": 3.921, "c": 18.062}, "sites": [["Ca", "4c", 0.1078, 0.25, 0.0703], ["Ca", "4c", 0.1241, 0.25, 0.6833], ["Ca", "4c", 0.1437, 0.25, 0.4312], ["Ni", "4c", 0.3057, 0.25, 0.8076], ["Ni", "4c", 0.3747, 0.25, 0.3142], ["Ni", "4c", 0.4437, 0.25, 0.6926], ["Si", "4c", 0.1251, 0.25, 0.2502], ["Si", "4c", 0.1246, 0.25, 0.8909]], "relaxed_in": "r²SCAN", "starting_structure": "a measured one from the Crystallography Open Database"}, "ground_state": {"method": "r²SCAN", "program": "dft", "energy_above_hull_meV_per_atom": 0, "magnetic_order": "none"}, "notes_on_the_results": {"notes": ["The values aren't for the structure given, but for the one to which it relaxes again in PBEsol, where its volume is 2.3% smaller.", "The density of states is averaged over much less than 0.1 eV, and a mean over that range differs from it.", "With an eighth of the points on the mesh for the Fermi surface, λ comes out within 1%. The full mesh's density of states is within 3% of the converged one. The phonons' own mesh wasn't refined. At q = (0, 0, 0.5), q = (0, 0.5, 0.5), q = (0.5, 0, 0), q = (0.5, 0, 0.5), q = (0.5, 0.5, 0) and q = (0.5, 0.5, 0.5) in the reciprocal axes of the cell that is given, where a distortion would double the primitive cell, the phonons are merely interpolated, so an instability there could be missed."]}, "run_times": {"this_property": ["PBEsol single point (32 atoms, 16 k-points): 36 s on 4 vCPUs (Intel Xeon).", "PBEsol single point (32 atoms, 144 k-points): 18 s on 16 vCPUs (AMD EPYC).", "PBEsol relaxation (32 atoms, 72 k-points, 5 steps): 18 s on 16 vCPUs (AMD EPYC).", "PBEsol DFPT electron–phonon coupling with its ground state, Boltzmann resistivity and Eliashberg equations (32 atoms, 108 k-points, 4-point q-mesh, 2,048-point fine k- and q-mesh): 2.7 h on 60 vCPUs (Intel Xeon).", "Together these used 164 vCPU-hours."]}}